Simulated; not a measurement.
{"formula": "Ge", "space_group": "Fd-3m", "property": "the electronic and static permittivities, Born charges and optical vibrations at Γ", "method": {"name": "the dielectric response, starting from the crystal as relaxed in r²SCANh", "program": "our DFT code", "as_run": ["Our DFT code calculated the response to a field and the vibrations at Γ by perturbation theory in r²SCANh, for the relaxed crystal."], "in_general": "Perturbation theory gives the electronic permittivity and, except in most magnets, the Born charges. Where it can't take the ground state's functional, another stands in. Harmonic vibrations give the ions' part. Against measurements, r²SCAN's electronic permittivity was typically 5% off (HSE06's 2%), at worst 31% high or 66% low, and the top frequency 3%. Across 120 crystals, r²SCAN's static permittivity was typically 4% off below 20, and 21% above. Our DFT code gives the electrons' response and force constants. A repeat uses VASP. Our own scripts take slopes where runs give only forces or Berry phases, impose symmetry and sum rules, find the modes, and apply Gonze and Lee's formulas."}, "notes": ["Our DFT code calculated the response to a field and the vibrations at Γ by perturbation theory in r²SCANh, for the relaxed crystal.", "The Born charges are zero by symmetry."], "caution": "Some of these results are doubtful; see the notes after them.", "structure": {"origin_choice": 2, "cell": {"a": 5.658}, "sites": [["Ge", "8a", 0.125, 0.125, 0.125]], "relaxed_in": "r²SCANh", "starting_structure": "a measured one from the Crystallography Open Database"}, "values": {"electronic_permittivity": null, "static_permittivity": null, "refractive_index": null, "birefringence": null, "lowest_optical_vibration_at_Γ_in_cm⁻¹": null, "highest_vibration_at_Γ_without_the_longitudinal_shift_in_cm⁻¹": null, "highest_vibration_at_Γ_with_the_longitudinal_shift_in_cm⁻¹": null}, "notes_on_the_results": {"notes": ["This tool's values are printed only as calculated, and are too unsure to count as results. The response to a field didn't converge with the k-points of our usual mesh, nor with those of a finer one.", "Electronic permittivity ε∞, with the ions held: 14.67. Well below the gap and above the vibrations, the mean gives a refractive index of 3.830.", "No vibration is polar, so the static permittivity is the same.", "Optical vibrations at Γ in cm⁻¹: 303 (×3)."], "on_the_method": {"caveats": ["This tool's values are printed only as calculated, and are too unsure to count as results."]}}, "run_times": {"this_calculation": ["Our DFT code, r²SCANh DFPT Γ-point phonons with their ground state (2 atoms, 9×9×9 k-mesh): 81 s on 16 vCPUs (Intel Xeon).", "Our DFT code, r²SCANh single point (2 atoms, 6×6×6 k-mesh): 8 s on 16 vCPUs (Intel Xeon).", "Our DFT code, r²SCANh DFPT permittivity and Born charges with their ground state, 2 runs (2 atoms): 10 s (6×6×6 k-mesh) and 3.9 min (9×9×9 k-mesh) on 16 vCPUs (Intel Xeon).", "Together these used 89 vCPU-minutes."]}}